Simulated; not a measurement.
{"formula": "La2NiPdC", "space_group": "P4/mmm", "property": "optical response and colour of a metal", "method": {"name": "r²SCAN", "program": "dft", "known_error": "In our tests on 21 metals, its reflectance near 633 nm missed the measured one by 4 percentage points in the median, but by 19 to 28 in copper, TiN and AuAl₂, and in an earlier test by 38 in VN."}, "notes": ["The spectrum is that of independent particles, without local fields or spin–orbit coupling. The free electrons' damping isn't calculated, but taken as 0.1 eV. The transitions between bands are smeared by 0.1 eV, and their lifetimes, which would smooth peaks and dips, are left out.", "A reflectance is a flat surface's at normal incidence, and the colour is that of its mirror reflection in daylight. They and ε are means over polarisations. The film is free-standing and has that mean ε, and the sunlight is AM1.5G. The sphere is far smaller than the wavelength, and a value for a range is a mean over photon energy.", "r²SCAN misplaces the f levels of La, so the transitions from or to them are unreliable.", "The lowest plasmon is taken as the first energy at which ε₁ rises through zero with an ε₂ under 2, or under 5 if that zero is sharp. The strongest peak of energy loss can lie far higher."], "structure": {"cell": {"a": 5.325, "c": 3.617}, "sites": [["La", "2e", 0, 0.5, 0.5], ["Ni", "1a", 0, 0, 0], ["Pd", "1c", 0.5, 0.5, 0], ["C", "1b", 0, 0, 0.5]], "relaxed_in": "r²SCAN", "starting_structure": "a calculated one from the Alexandria database"}, "values": {"unscreened_plasma_energy_of_free_electrons_eV": 3.81, "least_unscreened_plasma_energy_over_polarisations_eV": 3.25, "polarisation_of_plasmon_and_onset": "along c", "lowest_plasmon_eV": 7.59, "interband_onset_eV": null, "reflectance_percent": {"450 nm": 45, "550 nm": 54, "633 nm": 52, "650 nm": 51}, "permittivity_at_633_nm": {"ε1": 2.8, "ε2": 19}, "interband_ε2": {"0.5 eV": 33, "0.75 eV": 21, "1 eV": 17, "1.25 eV": 17, "1.5 eV": 19, "2 eV": 19, "3 eV": 9.1, "5 eV": 7.3}, "colour_CIELAB": {"L*": 78, "a*": -4, "b*": 7, "C*": 8}, "sunlight_absorbed_by_an_opaque_piece_percent": 49, "daylight_through_a_10_nm_film_percent": 26, "width_of_hyperbolic_range_eV": 0.0, "absorption_of_a_small_sphere_in_water_um2_per_um3": {"400 to 700 nm": 19, "700 to 1350 nm": 6.5}, "mean_interband_ε2_from_800_to_2500_nm": 20}, "ground_state": {"method": "r²SCAN", "program": "dft", "energy_above_hull_meV_per_atom": 37, "magnetic_order": "none"}, "notes_on_the_results": {"notes": ["The free electrons' plasma energy is 3.81 eV (3.3 across c and 4.7 along c). The plasmon is given for light polarised along c, where the crystal conducts best. That polarisation's ε₁ first rises through zero at 1.13 eV, but with an ε₂ of 24 that is too damped to count as a plasmon. The lowest zero that is sharp, or has little loss, is the plasmon at 7.59 eV. By axis, the lowest plasmons are: none under 8 eV (a zero at 0.95 eV is too damped) across c and 7.59 eV (a zero at 1.13 eV is too damped) along c.", "Up to 8 eV, the mean ε₂ of the transitions between bands has local peaks of 9.9 at 4.5 eV and 5.4 at 7.1 eV. For light polarised along c, the ε₂ of the transitions between bands is already over 1 at 0.3 eV, the lowest energy that is looked at, so no onset is given. A clear window, in which it stays under 1 just above the plasmon, is looked for only where the plasmon lies under 5 eV.", "At 633 nm, by axis, ε is 7.7 + 18i across c and −7.0 + 20i along c. Depending on the polarisation, it reflects 48% across c and 61% along c, a contrast of 14 points by the unrounded values.", "The absorption of a small sphere of it in water has no strong, clear peak between 0.5 and 5 eV, but rises to 71 μm² per μm³ by 5 eV. The sphere's plasmon needs ε₁ near −3.5 and a small ε₂.", "From 1.48 eV to 2.38 eV, ε₁ is negative for one polarisation and positive for another, and that is the widest of several such stretches. But to count as hyperbolic it has to be larger in size than ε₂ in both, and no such range is 0.05 eV wide. Within that stretch it comes nearest at 1.99 eV, where ε is 6.9 + 19i across c and −7.0 + 19i along c."]}, "run_times": {"this_property": ["r²SCAN single point with independent-particle optics (5 atoms, 588 k-points, 294-point k-mesh for the optics, 97 bands, k·p interpolation between the k-points): 47 s on 4 vCPUs (AMD EPYC)."]}}